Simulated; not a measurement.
{"formula": "PtVTe4", "space_group": "C2/m", "property": "magnetic ground state among collinear orders", "method": {"name": "r²SCAN+rVV10", "program": "dft", "known_error": "On metals of V to Ni other than oxides and halides in our tests, it told rightly whether a magnet has a net moment or is an antiferromagnet in 82 of 96, made strong magnets' net moments 14% too large on average, and gave moments to 13 of 22 that have no magnetic order. Its competing phases and elements may have used any of our builds. Put on one zero, their energies agreed within 0.13 meV per atom in nine of ten, but about one magnetic run in fifty ended in another state."}, "notes": ["The moments are spins alone, and a site's is that within a sphere whose radius is about 0.4 of its atom's shortest bond.", "A label such as Te1 counts that element's sites, in the structure's order.", "The values with spin–orbit coupling rest on a further run, with no atom moved and the spins started along c. All the others leave it out.", "The polarisation is averaged over about 0.1 eV.", "Moments that are too large can reverse the polarisation's sign, as they do in iron.", "In our tests, without rVV10, r²SCAN made most magnetic metals' net moments too large, a few by over half. A weak moment can be several times too large, and even a large one may not be real."], "caution": "Some of these results are doubtful; see the notes after them.", "values": {"magnetic_order": "ferromagnetic", "kind_of_order_is_decided_in_this_method": false, "net_moment_μB_per_formula_unit": 1.72, "magnetisation_T": 0.12, "site_moments_μB": {"Pt": 0.04, "V": 1.85, "Te1": -0.1, "Te2": -0.04}, "spin_polarisation_at_fermi_level_percent": 23, "with_spin_orbit": {"sizes_of_spin_moments_μB": {"V": 1.87}, "net_spin_moment_μB_per_formula_unit": 1.78}, "without_it_on_the_same_k_points": {"sizes_of_spin_moments_μB": {"V": 1.84}, "net_spin_moment_μB_per_formula_unit": 1.71}, "list_of_orders": [{"order": "parallel spins", "energy_meV_per_magnetic_atom": 0}, {"order": "spins opposed in none of the V–V pairs at 3.81 Å, all at 6.68 Å and none at 6.72 Å", "energy_meV_per_magnetic_atom": 1.4}, {"order": "spins opposed in none of the V–V pairs at 3.81 Å, none at 6.68 Å and half at 6.72 Å", "energy_meV_per_magnetic_atom": 6.5}, {"order": "spins opposed in none of the V–V pairs at 3.81 Å, all at 6.68 Å and all at 6.72 Å", "energy_meV_per_magnetic_atom": 15.7}, {"order": "spins opposed in all of the V–V pairs at 3.81 Å, half at 6.68 Å and none at 6.72 Å", "energy_meV_per_magnetic_atom": 53}]}, "structure": {"cell": {"a": 12.818, "b": 3.802, "c": 6.731, "beta": 100.17}, "sites": [["Pt", "2a", 0, 0, 0], ["V", "2d", 0, 0.5, 0.5], ["Te", "4i", 0.1251, 0, 0.3677], ["Te", "4i", 0.3783, 0, 0.1214]], "relaxed_in": "r²SCAN+rVV10", "starting_structure": "a calculated one from the Alexandria database"}, "ground_state": {"method": "r²SCAN+rVV10", "program": "dft", "energy_above_hull_meV_per_atom": 101}, "notes_on_the_results": {"notes": ["By their coarse meshes of k-points, the list's energies can be several meV off.", "The magnetic order is undecided, since the lowest states are too close to rank with confidence. One of them has opposed spins and no net moment, and the values are for another.", "This is the lowest state found from eight collinear starts. The list's distances and energies, per V, are from rougher runs with fewer k-points, on the structure relaxed from parallel spins. With the two compared states relaxed and with the full k-points, the best other state of short period lies 3.1 meV per V higher. An order that turns over less often, as with two layers up and two down, or unevenly, as with one spin in four, lies closer to parallel spins, at +2.4 meV per V with the full k-points, but isn't counted as the best other state. The list leaves out further states, from +17.3 up."]}}